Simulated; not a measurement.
{"formula": "Zr5Pb3Te", "space_group": "P6_3/mcm", "property": "optical response and colour of a metal", "method": {"name": "r²SCAN", "program": "dft", "known_error": "In our tests on 21 metals, its reflectance near 633 nm missed the measured one by 4 percentage points in the median, but by 19 to 28 in copper, TiN and AuAl₂, and in an earlier test by 38 in VN."}, "notes": ["The spectrum is that of independent particles, without local fields or spin–orbit coupling. The free electrons' damping isn't calculated, but taken as 0.1 eV. The transitions between bands are smeared by 0.1 eV, and their lifetimes, which would smooth peaks and dips, are left out.", "A reflectance is a flat surface's at normal incidence, and the colour is that of its mirror reflection in daylight. They and ε are means over polarisations. The film is free-standing and has that mean ε, and the sunlight is AM1.5G. The sphere is far smaller than the wavelength, and a value for a range is a mean over photon energy. The dip is the lowest clear local minimum from 390 to 750 nm, and its place is only rough.", "The lowest plasmon is taken as the first energy at which ε₁ rises through zero with an ε₂ under 2, or under 5 if that zero is sharp. The strongest peak of energy loss can lie far higher. Over 8 eV ε₁ often grazes zero, so the plasmon can be many eV wide, and another zero could have counted. Its energy hasn't been tested against measurement."], "values": {"unscreened_plasma_energy_of_free_electrons_eV": 2.1, "least_unscreened_plasma_energy_over_polarisations_eV": 1.82, "polarisation_of_plasmon_and_onset": "along c", "lowest_plasmon_eV": 15.95, "interband_onset_eV": null, "reflectance_percent": {"450 nm": 47, "550 nm": 43, "633 nm": 48, "650 nm": 50}, "permittivity_at_633_nm": {"ε1": 2.0, "ε2": 16}, "dip_in_reflectance": {"wavelength_nm": 570, "reflectance_percent": 42}, "interband_ε2": {"0.5 eV": 67, "0.75 eV": 55, "1 eV": 34, "1.25 eV": 24, "1.5 eV": 21, "2 eV": 15, "3 eV": 17, "5 eV": 11}, "colour_CIELAB": {"L*": 72, "a*": 3, "b*": -3, "C*": 4}, "sunlight_absorbed_by_an_opaque_piece_percent": 48, "daylight_through_a_10_nm_film_percent": 29, "width_of_hyperbolic_range_eV": 0.0, "absorption_of_a_small_sphere_in_water_um2_per_um3": {"400 to 700 nm": 12, "700 to 1350 nm": 5.4}, "mean_interband_ε2_from_800_to_2500_nm": 38}, "structure": {"cell": {"a": 8.842, "c": 6.193}, "sites": [["Zr", "4d", "1/3", "2/3", 0], ["Zr", "6g", 0.2765, 0, 0.25], ["Pb", "6g", 0.6105, 0, 0.25], ["Te", "2b", 0, 0, 0]], "relaxed_in": "r²SCAN", "starting_structure": "a calculated one from the Materials Project"}, "ground_state": {"method": "r²SCAN", "program": "dft", "energy_above_hull_meV_per_atom": 35, "magnetic_order": "none"}, "notes_on_the_results": {"notes": ["The free electrons' plasma energy is 2.10 eV (1.8 across c and 2.6 along c). The plasmon is given for light polarised along c, where the crystal conducts best. That polarisation's ε₁ first rises through zero at 0.23 eV, but with an ε₂ of 106 that is too damped to count as a plasmon. The lowest zero that is sharp, or has little loss, is the plasmon at 15.95 eV.", "Up to 8 eV, the mean ε₂ of the transitions between bands has a local peak of 18 at 3.2 eV. For light polarised along c, the ε₂ of the transitions between bands is already over 1 at 0.3 eV, the lowest energy that is looked at, so no onset is given. A clear window, in which it stays under 1 just above the plasmon, is looked for only where the plasmon lies under 5 eV.", "The absorption of a small sphere of it in water has no strong, clear peak between 0.5 and 5 eV, but rises to 47 μm² per μm³ by 5 eV. The sphere's plasmon needs ε₁ near −3.5 and a small ε₂.", "From 3.22 eV to 3.51 eV, ε₁ is negative for one polarisation and positive for another, and that is the widest of several such stretches. But to count as hyperbolic it has to be larger in size than ε₂ in both, and no such range is 0.05 eV wide. Within that stretch it comes nearest at 3.36 eV, where ε is 4.5 + 17i across c and −1.7 + 17i along c."]}, "run_times": {"this_property": ["r²SCAN single point with independent-particle optics (18 atoms, 175 k-points, 286 bands, k·p interpolation between the k-points): 3.3 min on 4 vCPUs (AMD EPYC)."]}}